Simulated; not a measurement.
{"formula": "Li2TiOsO6", "space_group": "R3", "property": "Bader charges", "method": {"name": "r²SCAN, with Bader's analysis of the density", "program": "our DFT code", "known_error": "In our tests on over 100 crystals, our DFT code's and VASP's mean charges of an element differed by 0.01 e in the median, and by about 0.3 e at most, in perchlorates, where our DFT code's match a calculation with all the electrons."}, "notes": ["A Bader charge is not an oxidation state: in a salt it's usually smaller, and in an alloy it also counts how the atoms share the space.", "Our own script averages the atoms' charges, and gives any maximum of the density on a bond between two like atoms of a non-metal or metalloid to those atoms.", "Electrons between the atoms, as in an electride, count as an atom's unless the density has a maximum there.", "The values leave out spin–orbit coupling.", "The remaining notes are on the crystal's structure and ground state.", "Without a U, r²SCAN can turn an insulating oxide or halide with moments into a metal.", "The magnetic orders were compared without spin–orbit coupling, which is strong on Os, and can change which is lowest.", "r²SCAN can give a metal moments that are too large, or that the real one lacks, and can choose the wrong order."], "caution": "The crystal's structure or ground state is in some doubt; see the notes after the results.", "structure": {"cell": {"a": 5.04, "c": 13.353}, "sites": [["Li", "3a", 0, 0, 0], ["Li", "3a", 0, 0, 0.5002], ["Ti", "3a", 0, 0, 0.2174], ["Os", "3a", 0, 0, 0.714], ["O", "9b", 0.0008, 0.3816, 0.458], ["O", "9b", 0.0522, 0.7091, 0.2929]], "relaxed_in": "r²SCAN", "starting_structure": "a calculated one, made by putting other elements into a structure from the Materials Project or the Crystallography Open Database and relaxing it with the learned potential PET-OMat"}, "values": {"mean_charges_e": {"Li": 0.91, "Ti": 2.34, "Os": 2.62, "O": -1.13}, "mean_basin_volumes_Å3": {"Li": 3.0, "Ti": 6.9, "Os": 9.8, "O": 12.5}}, "ground_state": {"method": "r²SCAN", "program": "our DFT code", "energy_above_hull_meV_per_atom": 37, "magnetic_order": "antiferromagnetic", "kind_of_order_is_decided_in_this_method": false}, "notes_on_the_results": {"notes": ["The remaining notes are on the crystal's structure and ground state.", "The magnetic order is undecided, since the states that were compared may fill their orbitals differently.", "In its magnetic order, a distortion shifts atoms by up to 0.01 Å, which is averaged out in the structure that is given."]}, "run_times": {"this_property": ["Our DFT code, r²SCAN single point with Bader charges (20 atoms, 500 k-points, spin-polarised): 2.7 min on 16 vCPUs (Intel Xeon)."]}}